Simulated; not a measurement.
{"formula": "LiScSe2", "space_group": "R-3m", "property": "refractive index and optical absorption", "method": {"name": "r²SCAN by independent particles, moved to HSE06's gap, without excitons, local fields, phonons or spin–orbit coupling", "program": "our DFT code", "known_error": "In our tests on 54 crystals with direct gaps over 1.2 eV, it missed the refractive index measured below the gap by 3% on average, while Abbe numbers were about a quarter too high, and absorption near the edge was often only half the measured."}, "notes": ["The onsets share the error of HSE06's gap. In our tests on 150 semiconductors to which it gave 1 to 4 eV, HSE06 missed the measured gap by 0.3 eV on average, and was up to about 1 eV too narrow in ionic ones.", "The remaining notes are on the crystal's structure and ground state.", "The gap in r²SCAN is typically 20 to 30% too narrow, by our tests."], "caution": "Some of these results are doubtful; see the notes after them.", "structure": {"cell": {"a": 3.859, "c": 19.197}, "sites": [["Li", "3a", 0, 0, 0], ["Sc", "3b", 0, 0, 0.5], ["Se", "6c", 0, 0, 0.247]], "relaxed_in": "r²SCAN", "starting_structure": "a calculated one, made by putting other elements into a structure from the Materials Project or the Crystallography Open Database and relaxing it with the learned potential PET-OMat"}, "values": {"refractive_index_at_long_wavelengths": 2.59, "electronic_permittivity": 6.7, "refractive_index_at_589_nm": 2.82, "refractive_index_at_589_nm_by_polarisation": {"across c": 2.9, "along c": 2.63}, "birefringence_at_long_wavelengths": 0.177, "birefringence_at_589_nm": 0.273, "abbe_number": null, "onset_of_direct_absorption_at_1_per_μm_eV": 3.0, "onset_above_band_gap_eV": 1.0, "onset_of_direct_absorption_at_10_per_μm_eV": 3.12, "direct_absorption_at_589_nm_per_μm": 0, "efficiency_of_an_ideal_solar_cell_0.5_μm_thick_by_direct_absorption_percent": 2.8}, "ground_state": {"method": "r²SCAN", "program": "our DFT code", "energy_above_hull_meV_per_atom": 0, "magnetic_order": "none"}, "notes_on_the_results": {"notes": ["Every transition is moved up by 0.73 eV, which makes the least direct gap 3.00 eV, as in HSE06. The band gap in HSE06 is 2.00 eV, and without phonons nothing is absorbed between the two.", "The transition across r²SCAN's least direct gap, at Γ, is allowed: its Kane energy 2|p|²/m is 2.07 eV, as a mean over polarisations (3.1 across c and 0.12 along c). Several states lie at each end, and the Kane energy is summed over those at one end.", "Some polarisation reaches 1 per μm at 3.00 eV, and at 3.20 eV all of them do, a spread of 0.20 eV. By axis, it is first reached at 3.00 eV across c and 3.20 eV along c.", "Up to 10 eV, the mean ε₂, smoothed by 0.1 eV, has peaks of 12 at 3.7 eV, 10 at 5.4 eV and 6.8 at 8.7 eV.", "The mean index rises by 0.2288 from 656 to 486 nm, for an Abbe number of 7.9, which doesn't count, since with phonons the crystal would absorb some of that light across its indirect gap.", "Sunlight (AM1.5G) offers 14.5 mA/cm² above the band gap of 2.00 eV, of which a film 500 nm thick on a mirror, with no reflection at its front, absorbs 1.8 by direct transitions. With only the radiative loss of a perfect absorber with that gap, a film's efficiency would be 2.8%. With so indirect a gap a real film also absorbs with a phonon's help, as silicon does, and could be far more efficient.", "Spin–orbit coupling, which is left out, narrows the least direct gap by 0.16 eV, and may move the onsets by as much.", "The remaining notes are on the crystal's structure and ground state.", "An estimate puts this formula's other structure higher. It rests on a stored DFT result in VASP's r²SCAN+rVV10, shifted by a fit to the scale of our DFT code's r²SCAN. Only the shift depends on a structure that a learned potential relaxed."]}, "run_times": {"this_property": ["Our DFT code, HSE06 single point with band energies (4 atoms, 196 k-points, bands at 2 k-points): 12 s on 16 vCPUs (AMD EPYC).", "Our DFT code, r²SCAN single point with independent-particle optics (4 atoms, 196 k-points, 45 bands, k·p interpolation between the k-points): 17 s on 4 vCPUs (Intel Xeon).", "Our DFT code, r²SCAN single point with independent-particle optics (4 atoms, 196 k-points, 1 k-point for the optics, 13 empty bands): 5 s on 4 vCPUs (Intel Xeon).", "Together these used 4.7 vCPU-minutes."]}}